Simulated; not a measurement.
{"formula": "Nb2O5", "space_group": "C2", "property": "point defect", "of": {"defect": "O vacancy", "site_is_one_of": [["O", "2a", 0, 0.2421, 0], ["O", "4c", 0.0765, 0.6739, 0.8529], ["O", "4c", 0.1758, 0.0224, 0.4633]]}, "method": {"name": "r²SCAN supercell at one k-point, searched from several starting structures in PBEsol, corrected for its size, and set against HSE06's band edges", "program": "VASP 6.6.1, with our DFT code for the band edges and the permittivity, and pydefect 0.10.1 for the correction", "known_error": "Seven anion vacancies' levels were 0.6 eV from measured ones on average; formation energies were 0.5 eV off for Schottky and Frenkel pairs, nearly all in halides, and a like calculation of neutral oxygen vacancies was 0.8 eV off."}, "notes": ["The remaining notes are on the crystal's structure and ground state.", "The gap in r²SCAN is typically 20 to 30% too narrow, by our tests."], "caution": "Some of these results are doubtful; see the notes after them.", "values": {"stable_charges": null, "transition_levels": null, "formation_energy_with_fermi_level_at_valence_band_top_eV": null, "formation_energy_with_fermi_level_in_mid_gap_eV": null}, "structure": {"cell": {"a": 6.089, "b": 5.152, "c": 5.763, "beta": 118.44}, "sites": [["Nb", "4c", 0.1908, 0, 0.7944], ["O", "2a", 0, 0.2421, 0], ["O", "4c", 0.0765, 0.6739, 0.8529], ["O", "4c", 0.1758, 0.0224, 0.4633]], "relaxed_in": "r²SCAN", "starting_structure": "a calculated one from the Materials Project"}, "ground_state": {"method": "r²SCAN", "program": "our DFT code", "energy_above_hull_meV_per_atom": 354, "magnetic_order": "none"}, "notes_on_the_results": {"notes": ["The perfect crystal gains by a distortion that a defect or a carrier set off in another calculation, so it is probably unstable at 0 K, and these numbers are for the undistorted form.", "Charges from +2 to 0 were calculated, in a supercell of 84 atoms whose images lie 10.3 Å apart. There, at one mean-value k-point, away from Γ, VASP relaxed five defect structures with PBEsol, and then, with r²SCAN, the best at each charge that the defect held. A relaxation stops, often at its first step in the second functional, once it is predicted to gain under 4 meV more in the first or 8 meV in the second, and that gain is counted. One that runs out of steps may have up to 50 meV left. The size correction (after Kumagai and Oba) uses a static permittivity taken as 12 to over 200 by axis. In our DFT code's perturbation theory with r²SCAN a polar vibration is too near zero in frequency to fix the permittivity, and that vibration is taken as real and very soft.", "The band edges are HSE06's, by our DFT code, 3.3 eV apart. Aligned by the mean electrostatic potential, HSE06's valence-band top lies 0.66 eV below r²SCAN's, and its conduction-band bottom 0.36 eV above r²SCAN's, whose gap is 2.27 eV with the supercell's settings. Unless it is said below, a deep level stays put while those edges move, so its depth changes by that edge's shift.", "The defect's levels aren't settled, since at a charge of 0 a run didn't finish or didn't settle, and at a charge of +2 the whole cell rearranged.", "These further numbers aren't settled. A state at a charge of +2 isn't counted, since the whole cell rearranged. r²SCAN has only that state, and so no level. The formation energy in mid-gap is then −14.95 eV, under the conditions of growth that favour the defect most.", "The remaining notes are on the crystal's structure and ground state.", "The crystal lies 354 meV per atom above another structure of this formula, a measured one (COD 1528678) in space group C2/c."]}, "run_times": {"this_property": ["Our DFT code, r²SCAN single point (7 atoms, 120 k-points): 9 s on 4 vCPUs (Intel Xeon Platinum 8259CL).", "Our DFT code, HSE06 single point with band energies (7 atoms, 144 k-points, bands at 3 k-points): 30 s on 16 vCPUs (Intel Xeon).", "Our DFT code, r²SCAN single point with band energies (7 atoms, 256 k-points, bands at 4 k-points): 7 s on 4 vCPUs (AMD EPYC 9R45).", "Our DFT code, r²SCAN DFPT Γ-point phonons, permittivity and Born charges with their ground state (7 atoms, 192 k-points, further k-points of its own for the field's response): 3.1 min on 4 vCPUs (AMD EPYC 7571).", "Our DFT code, r²SCAN DFPT Γ-point phonons with their ground state (7 atoms, 720 k-points): 5 s on one H100 GPU.", "pydefect, finite-size charge corrections, 3 runs: 2 to 5 s each on 4 vCPUs (Intel Xeon), summing to 11 s.", "Its runs, timed or not, include those on the perfect crystal, and any on an element, but not those behind its hull of competing phases."]}}